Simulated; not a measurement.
{"formula": "GeSe", "space_group": "Cmcm", "property": "one free layer's structure and bands, and the energy to peel it off the crystal", "method": {"name": "r²SCAN+rVV10, with HSE06 for the gap that is marked so", "program": "dft", "known_error": "In our tests its exfoliation energies lay within the wide scatter of measurements for three crystals and 35% under the one measurement for a fourth, the gaps of 11 monolayers were on average a fifth narrower than tunnelling spectra give on a substrate (which itself narrows them), and the ionisation energies of three dichalcogenides were within 0.15 eV of the usual values on a substrate, so that with the narrow gaps their affinities came out 0.4 to 0.6 eV too large, while wide-gap BN's ionisation energy was 1.5 eV too small. Those tests were all without HSE06."}, "notes": ["The layer's values leave out spin–orbit coupling.", "The layer was relaxed with about 14 Å of vacuum between its images, keeping its symmetry, and wasn't tested for distortions or unstable vibrations. Its cell is converged to about 0.3% by its stress, with any steps made between relaxations in fixed cells.", "The space group and the ground state are the bulk crystal's, as are the sizes of the errors in the later notes, though their warnings about the method hold for the layer too."], "caution": "Some of these results are doubtful; see the notes after them.", "structure": {"free_layer": {"layer_group_in_its_standard_setting": "p4/nmm", "cell": {"a": 4.018, "b": 4.018, "gamma": 90.0}, "columns": ["element", "x", "y", "height_Å"], "atoms": [["Ge", 0.5, 0.5, -1.173], ["Ge", 0.0, 0.0, 1.173], ["Se", 0.0, 0.0, -1.304], ["Se", 0.5, 0.5, 1.304]], "relaxed_in": "r²SCAN+rVV10"}, "bulk_crystal": {"cell": {"a": 4.004, "b": 11.3, "c": 4.017}, "sites": [["Ge", "4c", 0, 0.1398, 0.25], ["Se", "4c", 0, 0.3602, 0.25]], "relaxed_in": "r²SCAN+rVV10", "starting_structure": "a calculated one from the Open Quantum Materials Database"}}, "values": {"exfoliation_energy_meV_per_Å2": 28.0, "exfoliation_energy_meV_per_atom": 113, "layer_band_gap_eV": 1.01, "layer_gap_is_direct": true, "layer_valence_top_at": "a point 0.8 of the way from Γ to X", "layer_conduction_bottom_at": "a point 0.8 of the way from Γ to X", "layer_band_gap_hse06_eV": 1.28, "layer_ionisation_energy_eV": 4.44, "layer_electron_affinity_eV": 3.43, "layer_magnetic_order": "none", "layer_thickness_between_outermost_nuclei_Å": 2.61, "layer_strain_when_freed_percent": {"least": 0.0, "greatest": 0.4}, "layer_spacing_in_the_crystal_Å": 5.65, "shortest_contact_between_layers_Å": 3.74}, "ground_state": {"method": "r²SCAN+rVV10", "program": "dft", "energy_above_hull_meV_per_atom": 79, "magnetic_order": "none"}, "notes_on_the_results": {"notes": ["Where the edges lie is less sure than the gap, since other valleys may come close.", "In HSE06, by the DFT code, at the same positions and without spin–orbit coupling, the layer's gap is 1.28 eV, direct or nearly so. The crystal's gap in HSE06 is 0.79 eV.", "The shortest contact between the crystal's layers is Ge–Se, which may be partly a chemical bond, unlike those in the van der Waals crystals of our tests.", "The remaining notes are on the crystal's structure and ground state.", "The crystal lies 79 meV per atom above another structure of this formula, one from Alexandria in space group R-3m.", "Another structure of this formula, a measured one (COD 1528768) in space group Pnma, lies 50 meV per atom below the crystal.", "At its size, the gap in r²SCAN+rVV10 is typically 20 to 40% too narrow, by our tests, and can be under half the real one."]}, "run_times": {"this_property": ["r²SCAN+rVV10 single point, 5 runs (4 atoms): from 7 s (64 k-points, cell with vacuum) to 23 s (448 k-points) on 4 vCPUs (AMD EPYC), summing to 61 s.", "r²SCAN+rVV10 relaxation in a fixed cell, 3 runs (4 atoms, 64 k-points, cell with vacuum): from 12 s (3 steps) to 17 s (4 steps) on 4 vCPUs (AMD EPYC), summing to 41 s.", "r²SCAN+rVV10 single point with band energies, 3 runs (4 atoms, 36 k-points, cell with vacuum): from 10 s (bands at 33 k-points) to 12 s (bands at 41 k-points) on 4 vCPUs (AMD EPYC), summing to 32 s.", "HSE06 single point with band energies, 2 runs (4 atoms): 79 s (98 k-points, bands at 5 k-points, cell with vacuum) and 2.7 min (300 k-points, bands at 11 k-points) on 16 vCPUs (AMD EPYC).", "Together these used 73 vCPU-minutes."]}}